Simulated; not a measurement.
{"formula": "Cr3Ge", "space_group": "Pm-3n", "property": "electron–phonon coupling and superconductivity", "method": {"name": "An attempt at harmonic phonons and their coupling to the electrons by linear response in r²SCAN, without spin–orbit coupling, and then at the isotropic Eliashberg equations, with an assumed μ* of 0.13, the conventional value (arXiv:cond-mat/9604124), which we take at the phonons' root mean square energy", "program": "dft", "known_error": "In our tests on 39 superconductors it gave 0.3 to 5.5 times the measured transition temperature, and typically 1.3 times, on 20 its λ was typically 1.5 times the value inferred from experiment, and a few metals that hardly superconduct, or don't, got transitions of up to 12 K."}, "notes": ["In our test, V and two compounds of Ni got three to five times their measured transitions, and other crystals that are rich in V, Cr or Ni may too.", "The remaining notes are on the crystal's structure and ground state.", "r²SCAN puts the magnetic metals Cr, Fe and Co too low in energy beside many of their compounds, so one that has been made can seem unstable, most of all where that element is among its competing phases.", "r²SCAN can give a metal moments that are too large, or that the real one lacks, and can choose the wrong order."], "caution": "Some of these results are doubtful; see the notes after them.", "values": {"electron_phonon_coupling_lambda": null, "superconducting_temperature_K": null}, "structure": {"cell": {"a": 4.676}, "sites": [["Cr", "6c", 0.25, 0, 0.5], ["Ge", "2a", 0, 0, 0]], "relaxed_in": "r²SCAN", "starting_structure": "a calculated one from the Materials Project"}, "ground_state": {"method": "r²SCAN", "program": "dft", "energy_above_hull_meV_per_atom": 37, "magnetic_order": "antiferromagnetic"}, "notes_on_the_results": {"notes": ["No value is given. The ground state has moments, which a run in PBEsol didn't keep, and this calculation is of the crystal without them.", "The run's numbers follow all the same. They may be far off.", "The DFT code relaxed the crystal again in r²SCAN, where its volume is 8.1% smaller. Linear response gave its harmonic phonons and their coupling to the electrons, on a mesh that stands for a supercell 14 Å wide. The electrons' smearing of 0.4 eV, with which the phonons were calculated, can hide a weak charge-density wave. For the sums over the Fermi surface, the phonons and their coupling were interpolated onto a much denser mesh.", "Coupling: λ = 0.42, with 0.72 states per eV per atom at r²SCAN's Fermi level. The phonons that couple have a logarithmic mean of 29.1 meV and a root mean square of 31.0 meV, so λ⟨ω²⟩ = 403 meV². That product goes inversely as the mass of the atoms that move, so it weighs light atoms most, and compares the strength of scattering only between crystals of like masses. The highest phonon is 43.7 meV.", "Phonons under 31.7 meV give half of λ. By wavevector, the 44% of the zone that couples most strongly gives half. The three lowest of the 24 branches give 12%. By the atoms that move, Cr gives 0.32 and Ge gives 0.10.", "Transition: the isotropic Eliashberg equations give 0.78 K with an assumed repulsion of μ* = 0.13 at the phonons' root mean square energy, 1.7 K with 0.10 and 0.28 K with 0.16. McMillan's formula gives 0.87 K, and Allen and Dynes's 0.89 K.", "The anisotropic equations, which let the gap vary over the Fermi surface as it can in a clean crystal, and follow the density of states away from the Fermi level, give 0.97 K. At a quarter of that temperature, the middle 90% of the states at the Fermi level have gaps of 0.099 to 0.171 meV, a spread of 51% of their mean. With a transition under 1 K, that spread is unsure, and isn't among the values.", "The coupling makes the electrons 1 + λ = 1.42 times as heavy, and with that their heat capacity over the temperature is γ = 9.68 mJ/(mol K²) per formula unit. The bands alone give a plasma energy of E = 4.8 eV and a Fermi speed of v = 0.38 × 10⁶ m/s, in the mean over directions. Without defects, the London penetration depth is then ħc√(1 + λ)/E = 49 nm. Mitrović's fit gives a superconducting gap of Δ = 0.119 meV for the isotropic transition, and so a coherence length of ħv/(πΔ(1 + λ)) = 469 nm.", "With an eighth of the points on the mesh for the Fermi surface, λ comes out 4% higher, and the transition 0.2 K higher. The full mesh's density of states is within 3% of the converged one. The phonons' own mesh wasn't refined. The phonons were calculated directly at none of the wavevectors that would double the primitive cell, so an instability there could be missed.", "The remaining notes are on the crystal's structure and ground state.", "In its magnetic order, a distortion strains the crystal by up to 0.8% and shifts atoms by up to 0.01 Å, which is averaged out in the structure that is given."]}, "run_times": {"this_property": ["r²SCAN single point, 2 runs (8 atoms): 4 s (5×5×5 k-mesh) and 8 s (11×11×11 k-mesh) on 4 vCPUs (AMD EPYC).", "r²SCAN relaxation (8 atoms, 500 k-points, 6 steps): 11 s on 4 vCPUs (AMD EPYC).", "r²SCAN DFPT electron–phonon coupling with its ground state, Boltzmann resistivity and Eliashberg equations (8 atoms, 6×6×6 k-mesh, 3×3×3 q-mesh, 18×18×18 fine k- and q-mesh): 41 min on 16 vCPUs (AMD EPYC).", "Together these used 11 vCPU-hours."]}}